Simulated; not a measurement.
{"formula": "Cs5Fe3O6", "space_group": "P2_12_12_1", "property": "relaxed structure and formation energy", "method": {"name": "r²SCAN+U (U = 2.5 eV on Fe)", "program": "dft", "known_error": "On oxides and halides with a U in our tests, it missed measured formation enthalpies by 0.03 eV per atom and volumes by 1% on average. Its competing phases and elements may have used any of our builds. Put on one zero, their energies agreed within 0.13 meV per atom in nine of ten, but about one magnetic run in fifty ended in another state."}, "notes": ["The hull is built from a list of measured and predicted phases of these elements, in the same method. Most of those were relaxed by a learned potential and then loosely by DFT, which in a few left the potential's cell as it was.", "The energies of the metals with a U, and of O₂, F₂ and Cl₂, each have a shift that is fitted to measured formation enthalpies.", "A label such as Cs1 counts that element's sites, in the structure's order.", "The formation energy is relative to bcc Cs, Fe's fitted energy and O₂'s fitted energy.", "Our list of phases has no other structure of this formula, so none was compared.", "In our tests on oxides, the gap in r²SCAN with a U missed measured ones by 0.5 eV on average, and was about as often too wide as too narrow.", "r²SCAN+U can choose the wrong magnetic order, or give one to a crystal that really has none."], "caution": "Some of these results are doubtful; see the notes after them.", "values": {"formation_energy_eV_per_atom": -1.565, "energy_above_hull_meV_per_atom": 1, "band_gap_eV": 2.57, "gap_is_direct": false, "least_direct_gap_eV": 2.59, "density_g_per_cm3": 4.76, "volume_Å3_per_atom": 23.1, "magnetic_order": "ferrimagnetic", "kind_of_order_is_decided_in_this_method": true, "net_moment_μB_per_formula_unit": 3.0, "dimensions_of_bonding": 3, "is_polar": false, "nearest_neighbours_Å": {"Fe–O": 1.83, "Cs–O": 2.85}, "neighbours": {"Cs1": "3 O (1 at 2.85, 1 at 2.91 and 1 at 3.02 Å) [CsO₃, with angles of 98, 99 and 115°; 1 more O at 3.95 Å]", "Cs2": "6 O (4 at 3.04 to 3.14 and 2 at 3.57 to 3.59 Å) and 1 Fe at 3.50 Å [1 more O at 3.96 Å]", "Cs3": "5 O at 2.88 to 3.16 Å", "Cs4": "7 O at 2.99 to 3.65 Å and 4 Fe at 3.52 to 3.61 Å [1 more O at 4.32 Å]", "Cs5": "8 O at 3.06 to 4.00 Å, 5 Fe at 3.51 to 3.81 Å and 2 Cs at 3.69 and 3.95 Å [1 more O at 4.26 Å]", "Fe1": "4 O at 1.88 Å [FeO₄ tetrahedron, angles 106 to 113°]", "Fe2 and Fe3": "3 O at 1.83 to 1.89 Å [FeO₃ trigonal plane]", "O1": "1 Fe at 1.83 Å and 5 Cs at 2.91 to 3.30 Å", "O2": "2 Fe at 1.88 and 1.89 Å (145° apart) and 4 Cs (2 at 3.11, 1 at 3.14 and 1 at 3.57 Å)", "O3": "2 Fe at 1.88 Å (173° apart) and 4 Cs (3 at 3.06 to 3.17 and 1 at 3.59 Å)", "O4": "2 Fe at 1.88 and 1.89 Å (145° apart) and 4 Cs (2 at 3.01 to 3.05 and 2 at 3.45 to 3.49 Å)", "O5": "2 Fe at 1.88 Å (151° apart) and 4 Cs (2 at 3.07, 1 at 3.28 and 1 at 3.65 Å)", "O6": "1 Fe at 1.84 Å and 6 Cs (5 at 2.85 to 3.42 and 1 at 4.00 Å)"}, "shortest_distances_of_other_pairs_Å": {"Fe–Fe": 3.6}, "lowest_mixture_of_other_formulas": [{"formula": "Cs4Fe2O5", "space_group": "C2/c", "share_of_atoms": 0.393, "formation_energy_eV_per_atom": -1.657, "structure_is_from": "the Materials Project"}, {"formula": "Cs2Fe2O3", "space_group": "Pnma", "share_of_atoms": 0.375, "formation_energy_eV_per_atom": -1.55, "structure_is_by_analogy": true}, {"formula": "Cs6Fe2O5", "space_group": "Cm", "share_of_atoms": 0.232, "formation_energy_eV_per_atom": -1.44, "structure_is_from": "the Materials Project"}], "energy_above_that_mixture_meV_per_atom": 1}, "structure": {"cell": {"a": 8.011, "b": 9.393, "c": 17.192}, "sites": [["Cs", "4a", 0.0223, 0.2282, 0.1092], ["Cs", "4a", 0.0146, 0.7913, 0.1573], ["Cs", "4a", 0.0453, 0.306, 0.8859], ["Cs", "4a", 0.1986, 0.5141, 0.709], ["Cs", "4a", 0.2602, 0.9316, 0.9736], ["Fe", "4a", -0.0073, 0.2, 0.6347], ["Fe", "4a", 0.2114, 0.4627, 0.5057], ["Fe", "4a", 0.232, 0.9666, 0.7578], ["O", "4a", 0.0711, 0.9833, 0.3047], ["O", "4a", 0.1028, 0.8053, 0.7833], ["O", "4a", 0.1052, 0.322, 0.5655], ["O", "4a", 0.1464, 0.0624, 0.6697], ["O", "4a", 0.185, 0.606, 0.915], ["O", "4a", 0.2033, 0.6547, 0.5258]], "relaxed_in": "r²SCAN+U (U = 2.5 eV on Fe)", "before_relaxation": {"source": "a calculated one from the Materials Cloud three-dimensional crystals database, as copied in the data set Massive Atomic Diversity", "space_group": "P2_12_12_1", "cell": {"a": 7.967, "b": 9.243, "c": 16.784}, "sites": [["Cs", "4a", 0.0142, 0.2264, 0.1109], ["Cs", "4a", 0.0193, 0.7888, 0.1537], ["Cs", "4a", 0.0408, 0.3019, 0.8869], ["Cs", "4a", 0.2026, 0.5184, 0.7112], ["Cs", "4a", 0.2447, 0.9305, 0.9699], ["Fe", "4a", 0.0036, 0.194, 0.6337], ["Fe", "4a", 0.2207, 0.464, 0.5045], ["Fe", "4a", 0.2313, 0.9635, 0.7556], ["O", "4a", 0.0753, 0.9812, 0.2994], ["O", "4a", 0.0867, 0.8139, 0.7856], ["O", "4a", 0.1263, 0.3147, 0.5634], ["O", "4a", 0.1609, 0.0461, 0.6589], ["O", "4a", 0.1895, 0.6004, 0.9078], ["O", "4a", 0.2153, 0.6535, 0.5254]]}}, "notes_on_the_results": {"notes": ["DFT reaches this structure both by itself and after a learned potential has taken the relaxation's first steps. No distortion of lower symmetry was looked for, except any that an order of spins or orbitals brings, so the crystal may be unstable against one.", "Through its 4 O, Fe1 shares corners with 4 Fe (Fe–O–Fe 145 to 173°). Through their 3 O, Fe2 and Fe3 each share corners with 2 Fe (Fe–O–Fe 145 to 173°). That count leaves out Cs.", "Occupations of the d shells' natural orbitals, out of 1 for each spin, with U = 2.5 eV on Fe: Fe1, majority 0.99 × 5 and minority 0.23 × 2, 0.22, 0.15, 0.14; Fe2, majority 1.00 × 2, 0.98 × 2, 0.95 and minority 0.84, 0.18, 0.17, 0.08, 0.06; Fe3, majority 1.00 × 2, 0.98 × 2, 0.95 and minority 0.85, 0.18, 0.17, 0.09, 0.05.", "The electrons with a U may settle in several states, and this is the lowest that a search found in this cell.", "The band gap is indirect, from the zone-boundary point k = (0, 0, 0.5) to Γ. At their nearest, the two edges' k-points lie 0.18 Å⁻¹ apart. Both edges of the gap belong to the majority spin. The least direct gap within one spin lies at Γ. Here k is in the reciprocal axes of the conventional cell."]}, "run_times": {"relaxation_and_ground_state": ["The learned potential PET-OMat, first guess at the structure, which DFT may not use (56 atoms): 16 s on 4 vCPUs (Intel Xeon).", "r²SCAN+U single point, 59 runs (56 atoms): from 40 s (8 k-points, spin-polarised, light settings) to 11 min (36 k-points, spin-polarised) on 4 vCPUs, summing to 2.4 h.", "r²SCAN+U single point, 37 runs (spin-polarised): from 21 s (56 atoms, 8 k-points, light settings) to 8.1 min (112 atoms, 24 k-points, light settings) on 16 vCPUs, summing to 63 min.", "r²SCAN+U single point, 5 runs (56 atoms, 8 k-points, spin-polarised, light settings): 5 s each on one H100 GPU, summing to 24 s.", "r²SCAN+U search for the lowest filling of the orbitals, 3 runs (56 atoms, 4 k-points, spin-polarised, light settings): 22 to 23 min each on 4 vCPUs, summing to 68 min.", "r²SCAN+U relaxation, 3 runs (56 atoms, 8 k-points, spin-polarised): from 3.2 min to 4.6 min (both of those: 7 steps) on 4 vCPUs, summing to 12 min.", "r²SCAN+U relaxation (112 atoms, 9 k-points, spin-polarised, 7 steps): 14 s on one H100 GPU.", "r²SCAN+U single point with band energies, 2 runs (56 atoms, 36 k-points, spin-polarised): 80 s (bands at 8 k-points) and 2.9 min (bands at 28 k-points) on 16 vCPUs (AMD EPYC).", "Together these used 33 vCPU-hours and 37 s of an H100."]}}